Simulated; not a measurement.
{"formula": "C5H5NO3S", "space_group": "P2_1/c", "property": "spin–orbit splittings at the band edges", "method": {"name": "r²SCAN with spin–orbit coupling", "program": "dft", "known_error": "In our tests on 11 semiconductors with no atom heavier than tellurium, r²SCAN's split-off energies were typically 5% under the measured ones (in Carrier and Wei, arXiv:cond-mat/0403409), while its gaps are usually too narrow, and its spin splittings have had only one test against measurement (Sakano et al., arXiv:1205.3005)."}, "notes": ["The bands, and so the gap, were made self-consistent with spin–orbit coupling, with no atom moved.", "The crystal has an inversion, which with time reversal keeps every level twofold, so no band's spins are split.", "Coordinates of k are in the reciprocal axes of the conventional cell.", "The remaining notes are on the crystal's structure and ground state.", "In a crystal of molecules, the gap in r²SCAN+rVV10 was typically 35 to 45% narrower than by G₀W₀ in our tests."], "values": {"r²SCAN_gap_without_the_coupling_eV": 3.11, "r²SCAN_gap_with_the_coupling_eV": 3.11, "valence_top_at": "zone-boundary point k = (0.5, 0, 0)", "conduction_bottom_at": "near k = (0.5, 0.08, −0.48)", "valence_spin_splitting_meV": 0, "valence_spin_splitting_coefficient_α_eV_Å": 0, "conduction_spin_splitting_meV": 0, "conduction_spin_splitting_coefficient_α_eV_Å": 0}, "structure": {"cell": {"a": 5.187, "b": 15.159, "c": 7.742, "beta": 112}, "sites": [["C", "4e", 0.0746, 0.1241, 0.4239], ["C", "4e", 0.1709, 0.6655, 0.186], ["C", "4e", 0.1556, 0.0861, 0.1508], ["C", "4e", 0.2464, 0.6659, 0.3761], ["C", "4e", 0.2424, 0.0847, 0.3423], ["H", "4e", 0.1366, 0.6263, 0.5954], ["H", "4e", 0.3058, 0.6966, 0.1266], ["H", "4e", 0.272, 0.0559, 0.0758], ["H", "4e", 0.4339, 0.6966, 0.4714], ["H", "4e", 0.4375, 0.0537, 0.4238], ["O", "4e", 0.0985, 0.6226, 0.8073], ["O", "4e", 0.3131, 0.2102, 0.7272], ["O", "4e", 0.3449, 0.0493, 0.7461], ["N", "4e", 0.0841, 0.6256, 0.4519], ["S", "4e", 0.1703, 0.1259, 0.6706]], "relaxed_in": "r²SCAN+rVV10", "starting_structure": "a measured one from the Crystallography Open Database"}, "ground_state": {"method": "r²SCAN+rVV10", "program": "dft", "energy_above_hull_meV_per_atom": 229, "magnetic_order": "none"}, "notes_on_the_results": {"notes": ["Without the coupling, neither edge is a threefold level that lies clear of the other bands, so no split-off energy is given.", "The remaining notes are on the crystal's structure and ground state.", "Its volume ends 8% smaller than in the measured structure from which it began. The calculation leaves out thermal and zero-point expansion."]}, "run_times": {"this_property": ["r²SCAN single point, 2 runs (60 atoms): 14 s (20 k-points) and 28 s (72 k-points) on 16 vCPUs (Intel Xeon).", "r²SCAN single point with band energies, 2 runs (60 atoms, 20 k-points): 18 s (bands at 19 k-points) and 41 s (bands at 56 k-points) on 16 vCPUs (Intel Xeon).", "r²SCAN+SOC single point with band energies (60 atoms, 20 k-points, with a search for the band edges over many further k-points): 68 s on 16 vCPUs (Intel Xeon).", "Together these used 45 vCPU-minutes."]}}